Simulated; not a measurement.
{"formula": "USi2", "space_group": "I4_1/amd", "property": "relaxed structure and ground state", "method": {"name": "BLYP", "program": "dft", "in_general": "The crystal is relaxed with density functional theory in a plane-wave PAW code, using BLYP, a GGA functional, with spin. DFT starts from a learned potential's guess (PET-MAD or PET-OMat) where that lies near the starting structure, and from the starting structure too where the guess goes far. A few collinear magnetic orders are tried wherever a moment survives, and the relaxation keeps the starting symmetry unless such an order lowers it. All this is at 0 K, for perfectly ordered crystals, without zero-point energy, spin–orbit coupling, a Hubbard U or long-range dispersion forces.", "caveats": ["The moments on uranium are the spins alone, without the orbital moment, which opposes the spin and is usually as large or larger. The real moments on uranium, and their order, may be quite different, and in many such metals they vanish.", "Spin–orbit coupling, which is left out, splits the 5f bands of uranium, and DFT can miss strong correlation in them, so the real states at the Fermi level may be quite different.", "Real samples usually lack some of their Si. This is the ideal structure, with none missing."]}, "notes": ["The moments on uranium are the spins alone, without the orbital moment, which opposes the spin and is usually as large or larger. The real moments on uranium, and their order, may be quite different, and in many such metals they vanish.", "Uranium has no stable isotope, so this crystal is radioactive."], "caution": "Some of these results are doubtful; see the notes after them.", "structure": {"origin_choice": 2, "cell": {"a": 3.998, "c": 14.457}, "sites": [["U", "4a", 0, 0.75, 0.125], ["Si", "8e", 0, 0.25, 0.2929]], "relaxed_in": "BLYP", "starting_structure": "a calculated one from the Materials Project", "before_relaxation": {"left_out_as_compressed": true, "compared_with": "the relaxed cell, which is over 3% larger"}}, "values": {"volume_Å3_per_atom": 19.26, "density_g_per_cm3": 8.45, "formation_energy_eV_per_atom": -0.168, "band_gap_eV": 0.0, "magnetic_order": "antiferromagnetic", "net_spin_moment_μB_per_formula_unit": 0.0, "largest_atomic_spin_moment_μB": 1.9}, "notes_on_the_results": {"notes": ["Relaxed USi₂: space group I4_1/amd, 6 atoms in the primitive cell, 19.26 Å³ per atom, 8.45 g/cm³", "Neighbours: U has 12 Si (8 at 3.07 and 4 at 3.14 Å). Si has 3 Si (2 at 2.35 and 1 at 2.37 Å) and 6 U (4 at 3.07 and 2 at 3.14 Å). The shortest U–U distance is 4.00 Å.", "Formation energy: −0.168 eV per atom, from α-U (space group Cmcm) and Si (space group Fd-3m).", "Magnetism: antiferromagnetic, with no net moment. Spins are parallel out to 4.00 Å, and opposed in all of the U–U pairs at 4.13 Å and in none at 5.65 Å. The spins form alternating (001) layers, 3.6 Å apart. The moments within atomic spheres, whose radii are about 0.4 of each atom's shortest bond and so grow with it, are U ±1.90 μB.", "This is the lowest state found from seven collinear starts. On the structure relaxed from parallel spins, rougher runs with fewer k-points give the states these energies in meV per U, by the share of U–U pairs that are opposed: this order (none at 4.00 Å and all at 4.16 Å), −63; all at 4.00 Å and half at 4.16 Å, −41; half at 4.00 Å and 3/4 at 4.16 Å, −38; none at 4.00 Å and half at 4.16 Å, −16.8; parallel, 0. With each relaxed and with the full k-points, this state lies 67 meV per U below parallel spins. The list leaves out further states, from −12.0 up.", "The fillings of the 5f orbitals in these states weren't compared, so some of the difference between them may not be a coupling of the spins. A test from parallel spins can end in the filling that they have here, and so can't rule that out.", "Band gap (BLYP): none, so it is a metal. The density of states at the Fermi level, averaged over about 0.1 eV, is 1.36 per eV per atom. Spin–orbit coupling, which is left out, splits the 5f bands of uranium, and DFT can miss strong correlation in them, so the real states at the Fermi level may be quite different."]}, "run_times": {"this_calculation": ["BLYP single point, 9 runs: from 2 s (6 atoms, 400 k-points, light settings) to 30 s (12 atoms, 196 k-points, spin-polarised, light settings) on 4 vCPUs (AMD EPYC), summing to 1.9 min.", "BLYP single point, 3 runs (12 atoms, spin-polarised, light settings): from 7 s (200 k-points) to 15 s (288 k-points) on 16 vCPUs (AMD EPYC), summing to 37 s.", "BLYP relaxation, 2 runs (6 atoms, 400 k-points, spin-polarised): 37 s (7 steps) and 37 s (5 steps) on 4 vCPUs (AMD EPYC).", "BLYP single point with band energies (6 atoms, 800 k-points, bands at 172 k-points, spin-polarised): 38 s on 4 vCPUs (AMD EPYC).", "Together these used 25 vCPU-minutes."]}}